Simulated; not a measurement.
{"formula": "ScZrNi2Sb2", "space_group": "I-42d", "property": "optical response and colour of a metal", "method": {"name": "r²SCAN", "program": "dft", "known_error": "In our tests on 21 metals, its reflectance near 633 nm missed the measured one by 4 percentage points in the median, but by 19 to 28 in copper, TiN and AuAl₂, and in an earlier test by 38 in VN."}, "notes": ["The spectrum is that of independent particles, without local fields or spin–orbit coupling. The free electrons' damping isn't calculated, but taken as 0.1 eV. The transitions between bands are smeared by 0.1 eV, and their lifetimes, which would smooth peaks and dips, are left out.", "A reflectance is a flat surface's at normal incidence, and the colour is that of its mirror reflection in daylight. They and ε are means over polarisations. The film is free-standing and has that mean ε, and the sunlight is AM1.5G. The sphere is far smaller than the wavelength, and a value for a range is a mean over photon energy.", "The lowest plasmon is taken as the first energy at which ε₁ rises through zero with an ε₂ under 2, or under 5 if that zero is sharp. The strongest peak of energy loss can lie far higher."], "structure": {"cell": {"a": 6.094, "c": 12.187}, "sites": [["Sc", "4a", 0, 0, 0], ["Zr", "4b", 0, 0, 0.5], ["Ni", "8d", 0.2551, 0.25, 0.125], ["Sb", "8c", 0, 0, 0.2475]], "relaxed_in": "r²SCAN", "starting_structure": "a guess, made by putting other elements into another crystal's structure, and relaxing or resizing it with learned potentials"}, "values": {"unscreened_plasma_energy_of_free_electrons_eV": 3.49, "least_unscreened_plasma_energy_over_polarisations_eV": 3.27, "polarisation_of_plasmon_and_onset": "none, as they are those of the mean ε", "lowest_plasmon_eV": 0.88, "interband_onset_eV": null, "width_of_clear_window_above_plasmon_eV": 0.0, "reflectance_percent": {"450 nm": 46, "550 nm": 45, "633 nm": 42, "650 nm": 41}, "permittivity_at_633_nm": {"ε1": 17, "ε2": 10}, "interband_ε2": {"0.5 eV": 3.1, "0.75 eV": 1.2, "1 eV": 1.1, "1.25 eV": 1.6, "1.5 eV": 3.0, "2 eV": 11, "3 eV": 16, "5 eV": 15}, "colour_CIELAB": {"L*": 73, "a*": -3, "b*": -1, "C*": 3}, "sunlight_absorbed_by_an_opaque_piece_percent": 58, "daylight_through_a_10_nm_film_percent": 26, "width_of_hyperbolic_range_eV": 0.0, "absorption_of_a_small_sphere_in_water_um2_per_um3": {"400 to 700 nm": 7.8, "700 to 1350 nm": 2.3}, "mean_interband_ε2_from_800_to_2500_nm": 1.6}, "ground_state": {"method": "r²SCAN", "program": "dft", "energy_above_hull_meV_per_atom": 4, "magnetic_order": "none"}, "notes_on_the_results": {"notes": ["The free electrons' plasma energy is 3.49 eV (3.6 across c and 3.3 along c). With the transitions between bands, the lowest plasmon lies at 0.88 eV, where the mean ε₁ rises through zero and ε₂, with the free electrons' part, is 2.8. With such a loss a zero counts only if its width is under a fifth of its energy, and this one's width is 0.13 eV, which depends on the assumed damping. By axis, the lowest plasmons are: 0.88 eV across c and 0.89 eV along c.", "Up to 8 eV, the mean ε₂ of the transitions between bands has local peaks of 18 at 3.4 eV and 15 at 4.9 eV. It is already over 1 at 0.3 eV, the lowest energy that is looked at, so no onset is given. It is over 1 at the plasmon, so no clear window, in which it would stay under 1, opens there.", "Between 0.5 and 5 eV, a small sphere of it in water absorbs with its most prominent peak at 0.81 eV, where its cross-section for each volume is 26 μm² per μm³ and ε is −3.2 + 3.2i for the polarisation that absorbs most. By 5 eV that cross-section has risen further, to 36. The sphere's plasmon needs ε₁ near −3.5 and a small ε₂."]}, "run_times": {"this_property": ["r²SCAN single point with independent-particle optics (12 atoms, 245 k-points, 198 bands, k·p interpolation between the k-points): 2.4 min on 4 vCPUs (AMD EPYC)."]}}